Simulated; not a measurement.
{"formula": "Li2Te", "space_group": "Fm-3m", "property": "band gap", "method": {"name": "HSE06, without phonons or spin–orbit coupling, but for the values that name the coupling", "program": "dft", "known_error": "In our tests on 150 semiconductors to which it gave 1 to 4 eV, HSE06 missed the measured gap by 0.3 eV on average, and was up to about 1 eV too narrow in ionic ones."}, "notes": ["The change that spin–orbit coupling makes to the gap is from HSE06 made self-consistent with it.", "In our tests on 16 gaps under 4 eV, HSE06 with the coupling was 0.2 eV narrower than measured on average, and it can be 1 eV narrower in an ionic crystal."], "caution": "The crystal's structure or ground state is in some doubt; see the notes after the results.", "values": {"band_gap_eV": 3.2, "gap_type": "indirect", "valence_top_at": "Γ", "conduction_bottom_at": "X", "least_direct_gap_eV": 3.98, "least_direct_gap_at": "Γ", "band_gap_with_spin_orbit_eV": 2.91, "least_direct_gap_with_spin_orbit_eV": 3.7}, "structure": {"cell": {"a": 6.512}, "sites": [["Li", "8c", 0.25, 0.25, 0.25], ["Te", "4a", 0, 0, 0]], "relaxed_in": "r²SCAN", "starting_structure": "a measured one from the Crystallography Open Database"}, "ground_state": {"method": "r²SCAN", "program": "dft", "energy_above_hull_meV_per_atom": 0, "band_gap_eV": 2.94, "band_gap_with_spin_orbit_eV": 2.68, "magnetic_order": "none"}, "notes_on_the_results": {"notes": ["The remaining notes are on the crystal's structure and ground state.", "Learned potentials relaxed some other structures of this formula and put them higher, and DFT didn't calculate them, so one may still be lower."]}, "run_times": {"this_property": ["HSE06 single point with band energies (3 atoms, 5×5×5 k-mesh, bands at 1 k-point): 4 s on 16 vCPUs (AMD EPYC 9R45).", "HSE06 single point (3 atoms, 4×4×4 k-mesh): 4 s on 16 vCPUs (Intel Xeon Platinum 8259CL).", "HSE06+SOC single point (3 atoms, 4×4×4 k-mesh): 6 s on 16 vCPUs (AMD EPYC 9R45).", "Together these used 3.7 vCPU-minutes."]}}